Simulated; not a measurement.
{"fragment": "TiF3", "formula": "TiF3", "face": "TiN(100)", "about": "Part of a network of reactions for the thermal atomic layer deposition of TiN on itself. The slab was cut from the crystal at rev-vdW-DF2's lattice (a = 4.230 Å), and is 6.4 Å thick, with its lowest 50% of atoms held and N and Ti outermost. In rev-vdW-DF2 it had the lowest surface energy of 6 endings with the film's own formula, of 6 low-index faces that aren't polar, each in its smallest cell. In rev-vdW-DF2's tests of this slab with Cl, CO and an adatom, a finer k-mesh than the energies' moved an energy of adsorption by up to 0.03 eV (1.4%), a wider cell (where the site was the same) by 0.010 eV (0.5%), and more held layers by 0.12 eV (6.2%), where the percentages are of those energies' mean size. Its low work function can bring the program's warning of density in the vacuum, but 7.5 Å more vacuum moved the energies of NH₃, NH₂ and Br by under 0.001 eV (0.1% of their binding). Vibrations are taken on a rigid slab, so by the reduced mass the stretch of a bond to one of its N, other than H's, can be a quarter or more too low.", "method": "Plane-wave PAW DFT. rev-vdW-DF2 made the structures and vibrations, from starts that learned potentials proposed, and r²SCAN+rVV10, optB88-vdW and RPBE are single points on those structures. optB88-vdW is close kin to rev-vdW-DF2, so their agreement shows little, and RPBE has no dispersion, so it binds large fragments too weakly. A star marks what is adsorbed. Each fragment is alone in its cell on a clean face, where a film that grows is crowded and rough. Energies are electronic, with no zero-point energy unless they say so. The slab is Ti48N48, with its lowest 48 atoms held, in a cell of 1.07 nm² by 22.5 Å, with a dipole correction. Its k-mesh is 2×2 shifted for structures and 3×3 for energies, which are extrapolated from a Gaussian smearing of 0.2 eV. Each energy had a search for lower electronic states. rev-vdW-DF2's also tested for a magnet, and the other methods have spin only where it found one. Free molecules and solids were relaxed in rev-vdW-DF2 too, in cells and meshes of their own, and each method has one cutoff for them and the slab. Atoms count as bonded within 1.22 times the sum of their covalent radii plus 0.1 Å, and hollows of different stacking aren't told apart. Wavenumbers are with the slab held still, so by the reduced mass the stretch of a bond to one of its atoms is too low, by up to about half where that atom is much the lighter.", "search": "The learned potential PET-MAD relaxed 112 starts, which were made by docking it at random sites. It then tried 64 changes to the lowest. Another learned potential relaxed 144 more starts. DFT relaxed 4 of the proposed structures.", "known_errors": ["Against 9 binding energies of H, O and small molecules on Ru, Rh and Ir, derived from measurements, the mean absolute error was 0.33 eV (29% of the mean size) in rev-vdW-DF2, 0.49 (43%) in r²SCAN+rVV10, 0.33 (29%) in optB88-vdW and 0.29 (25%) in RPBE. In rev-vdW-DF2, all of them were too strong. RPBE's error is mostly that of NH₃ and two alkanes, which it binds too weakly or not at all. In rev-vdW-DF2, 7 differences between them of over 0.2 eV (0.61 on average) were 25% off, and 100% had the right sign. So rev-vdW-DF2 missed our pass mark (0.2 eV and 25%, with differences under 50% off and 85% right in sign). Trends between faces are barely tested. No measured case had a halogen, a precursor or a large ligand, or was on Mo or a compound.", "In all 26 whole reactions that were checked against tabulated enthalpies (of metal halides, carbonyls and RuO₄), all four methods put the way from the gaseous precursor to the film too far uphill, by a mean 1.6 to 1.9 eV a molecule (47% to 57% of the mean size). Their spread doesn't show this error, and how it's shared among the steps is unknown.", "A random 75 early fragments were searched again, about three times as hard and from another seed. In rev-vdW-DF2 that found a state over 0.1 eV lower (3% of a mean formation energy) in 6 of them, by at most 0.8 eV. The larger ones among them had had about 50 to 65 starts on PET-MAD, where later ones have 112."], "adsorption_energy_eV": {"reaction": "TiF3(g) → TiF3*", "unpaired_electrons_in_the_gas": 1, "rev-vdW-DF2": -2.68, "r²SCAN+rVV10": -2.93, "optB88-vdW": -2.79, "RPBE": -1.5, "range": "1.43 eV, 58% of their mean size (0.25 eV without RPBE)", "signs": "agree"}, "formation_energy_eV": {"reaction": "Ti(solid) + 3 HF(g) → TiF3* + 1.5 H2(g)", "rev-vdW-DF2": -5.88, "r²SCAN+rVV10": -6.4, "optB88-vdW": -6.25, "RPBE": -4.87, "range": "1.53 eV, 26% of their mean size (0.52 eV without RPBE)", "signs": "agree"}, "desorption": {"about": "Whole, by detailed balance with an ideal gas, assuming that every collision sticks with no barrier, on 15 sites a nm². It may react sooner. The adsorbate's atoms vibrate harmonically on a rigid slab, with imaginary modes and those under 50 cm⁻¹ raised to that, which understates the entropy of what is loosely bound.", "°C": [200, 300, 400], "rev-vdW-DF2_zero_point_change_on_adsorbing_eV": 0.04, "free_energy_of_adsorption_at_10_Pa_eV": {"rev-vdW-DF2": [-1.27, -0.99, -0.72], "r²SCAN+rVV10": [-1.53, -1.25, -0.97], "optB88-vdW": [-1.39, -1.11, -0.83], "RPBE": [-0.09, 0.19, 0.46]}, "log10_rate_constant_per_s": {"rev-vdW-DF2": [-9.7, -4.9, -1.6], "r²SCAN+rVV10": [-12.4, -7.1, -3.4], "optB88-vdW": [-10.9, -5.9, -2.4], "RPBE": [2.9, 5.5, 7.3], "range": [15.3, 12.6, 10.7], "range_without_RPBE": [2.7, 2.2, 1.8]}}, "in_rev-vdW-DF2": {"bonded": "Ti to 1 N and 4 Ti; F to 1 Ti (×3)", "bonds_to_the_slab_Å": {"Ti1–N(s)": [1.93], "Ti1–Ti(s)": [2.62, 2.97, 2.98, 3.38], "F2–Ti(s)": [2.25], "F3–Ti(s)": [2.24], "F4–Ti(s)": [2.21]}, "own_bonds_Å": {"Ti1–F2": 1.9, "Ti1–F3": 1.9, "Ti1–F4": 1.88}, "bader_charge_e": -0.39, "bader_charges_e": {"Ti1": 1.81, "F2": -0.74, "F3": -0.74, "F4": -0.71}, "work_function_eV": {"clean": 3.17, "with_it": 3.54}, "d_band_centre_of_the_bonded_atoms_when_clean_eV": 0.79, "largest_move_of_a_slab_atom_Å": 0.13, "wavenumbers_cm-1": "107 110 129 147 165 191 214 217 330 489 560 565", "poses_and_their_eV_above_it_on_the_structures_mesh": [["Ti to 1 N and 4 Ti; F to 1 Ti (×3)", 0.0], ["Ti to 1 N and 4 Ti; F to 1 Ti (×2)", 0.06]], "structure_Å": "Ti1 0.00 0.00 1.89; F2 -0.15 -1.88 2.15; F3 -0.86 1.68 2.15; F4 1.83 0.37 2.15; Ti(s) -0.88 2.06 -0.06; Ti(s) 1.72 0.34 -0.06; Ti(s) -2.63 -0.53 -0.17; Ti(s) -0.03 -2.24 -0.06; N(s) -0.47 -0.10 0.02"}, "run_times": ["a search for a fragment's poses with the learned potential PET-MAD (100 atoms): 516 s on 16 vCPUs (Intel Xeon).", "relaxations with a learned potential, and not DFT (100 atoms): 21 s on one shared H100.", "rev-vdW-DF2 relaxation of a slab, 5 runs (96 to 100 atoms): 72 to 787 s each on 16 vCPUs (AMD EPYC, Intel Xeon).", "rev-vdW-DF2 single point on a slab, with a search for lower electronic states, 4 runs (96 to 100 atoms): 50 to 537 s each on 16 vCPUs (AMD EPYC, Intel Xeon).", "r²SCAN+rVV10 single point on a slab, with a search for lower electronic states, 2 runs (96 to 100 atoms): 131 to 182 s each on 16 vCPUs (AMD EPYC).", "optB88-vdW single point on a slab, with a search for lower electronic states, 2 runs (96 to 100 atoms): 72 to 105 s each on 16 vCPUs (Intel Xeon).", "RPBE single point on a slab, with a search for lower electronic states, 2 runs (96 to 100 atoms): 39 to 47 s each on 16 vCPUs (AMD EPYC, Intel Xeon).", "rev-vdW-DF2 force constants of an adsorbate by finite differences in the DFT code (100 atoms): 544 s on 16 vCPUs (Intel Xeon)."]}